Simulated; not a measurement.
{"formula": "YTi2Rh3", "space_group": "P4/mmm", "property": "orbital make-up of the electronic states", "method": {"name": "r²SCAN, with Löwdin's projections of the states", "program": "our DFT code", "known_error": "In our tests on 61 crystals, our DFT code and VASP agreed within 0.05 eV on a centre and 1 point on a share nine times in ten, but another choice of orbitals often changes a share by 10 to 60% of itself, and typically moves a centre by 0.1 eV, or by 0.3 for an early metal's d and 0.7 for a metal's p."}, "notes": ["Our DFT code projects the states on free atoms' orbitals, made orthogonal by Löwdin's method, and our own script averages over energy, so counts and shares are approximate.", "A shell's centre is the mean energy of the middle 80% of its filled states, over all its element's atoms, and its marks are the means around their 10% and 90% points. Its count includes its share of the bonds, so a formally empty shell has one too.", "Energies are from the Fermi level, and states are counted down to −12 eV, or −17 for Y 4d and Ti 3d. A shell may have gaps between its marks, so its centre is a mean and needn't be a level. Weight in a distant band can pull a mark far out, and the centre too.", "Densities of states are of both spins, and are converged to about 5%, except beside narrow peaks and in dips. Those at the Fermi level are averaged over about 0.1 eV, so beside a steep edge they take in its tail.", "The rest of the states lies in shells that aren't named, such as most elements' outer s, or in no orbital, as between the atoms. Most metals' empty p shells aren't projected on, so their neighbours' counts and shares take in part of that weight.", "The d shell of Y is wide enough to take in part of the neighbours' states, so its weight in the filled states and at the Fermi level can be too high."], "values": {"filled_shells": {"Y 4d": {"electrons_per_atom": 2.1, "centre_eV": -2.08, "lower_mark_eV": -4.2, "upper_mark_eV": -0.3}, "Ti 3d": {"electrons_per_atom": 2.7, "centre_eV": -2.88, "lower_mark_eV": -4.7, "upper_mark_eV": -0.5}, "Rh 4d": {"electrons_per_atom": 8.3, "centre_eV": -3.19, "lower_mark_eV": -4.6, "upper_mark_eV": -1.7}}, "states_at_the_fermi_level_per_eV_per_atom": 0.62, "mean_states_per_eV_per_atom_in_ranges_from_the_fermi_level": {"−1.5 to 0 eV": 0.53, "−0.3 to 0 eV": 0.64, "0 to 0.3 eV": 0.6, "0 to 1.5 eV": 1.27}, "shares_at_the_fermi_level_percent": {"Ti 3d": 35, "Rh 4d": 30, "Y 4d": 20, "the rest": 14}, "states_at_the_fermi_level_per_eV_per_atom_of_its_element": {"Y 4d": 0.76, "Ti 3d": 0.65, "Rh 4d": 0.38}}, "structure": {"cell": {"a": 3.089, "c": 10.359}, "sites": [["Y", "1a", 0, 0, 0], ["Ti", "2g", 0, 0, 0.3438], ["Rh", "1d", 0.5, 0.5, 0.5], ["Rh", "2h", 0.5, 0.5, 0.2114]], "relaxed_in": "r²SCAN", "starting_structure": "a calculated one from the Alexandria database"}, "ground_state": {"method": "r²SCAN", "program": "our DFT code", "energy_above_hull_meV_per_atom": 11, "magnetic_order": "none"}, "notes_on_the_results": {"notes": ["Within 1.5 eV of the Fermi level the density of states, per eV and atom and averaged over about 0.1 eV, is highest (1.78) at +1.20 eV. Within 1.5 eV of the Fermi level it is lowest (0.34) at −0.90 eV."]}, "run_times": {"this_property": ["Our DFT code, r²SCAN single point with density of states (6 atoms, 576 k-points, 3,087-point k-mesh for the density of states): 35 s on 4 vCPUs (AMD EPYC)."]}}